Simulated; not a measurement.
{"formula": "Ti3Rh2Ga3", "space_group": "P-62m", "property": "optical response and colour of a metal", "method": {"name": "r²SCAN", "program": "dft", "known_error": "In our tests on 21 metals, its reflectance near 633 nm missed the measured one by 4 percentage points in the median, but by 19 to 28 in copper, TiN and AuAl₂, and in an earlier test by 38 in VN."}, "notes": ["The spectrum is that of independent particles, without local fields or spin–orbit coupling. The free electrons' damping isn't calculated, but taken as 0.1 eV. The transitions between bands are smeared by 0.1 eV, and their lifetimes, which would smooth peaks and dips, are left out.", "A reflectance is a flat surface's at normal incidence, and the colour is that of its mirror reflection in daylight. They and ε are means over polarisations. The film is free-standing and has that mean ε, and the sunlight is AM1.5G. The sphere is far smaller than the wavelength, and a value for a range is a mean over photon energy.", "The lowest plasmon is taken as the first energy at which ε₁ rises through zero with an ε₂ under 2, or under 5 if that zero is sharp. The strongest peak of energy loss can lie far higher. Over 8 eV ε₁ often grazes zero, so the plasmon can be many eV wide, and another zero could have counted. Its energy hasn't been tested against measurement."], "structure": {"cell": {"a": 6.923, "c": 2.993}, "sites": [["Ti", "3f", 0.4063, 0, 0], ["Rh", "2d", "1/3", "2/3", 0.5], ["Ga", "3g", 0.7673, 0, 0.5]], "relaxed_in": "r²SCAN", "starting_structure": "a calculated one from the Alexandria database"}, "values": {"unscreened_plasma_energy_of_free_electrons_eV": 2.71, "least_unscreened_plasma_energy_over_polarisations_eV": 2.15, "polarisation_of_plasmon_and_onset": "along c", "lowest_plasmon_eV": 14.21, "interband_onset_eV": null, "reflectance_percent": {"450 nm": 51, "550 nm": 53, "633 nm": 61, "650 nm": 61}, "permittivity_at_633_nm": {"ε1": -4.2, "ε2": 25}, "interband_ε2": {"0.5 eV": 84, "0.75 eV": 68, "1 eV": 55, "1.25 eV": 44, "1.5 eV": 37, "2 eV": 23, "3 eV": 18, "5 eV": 12}, "plasmonic_quality_−ε1/ε2_at_633_nm": 0.17, "colour_CIELAB": {"L*": 79, "a*": 3, "b*": 2, "C*": 4}, "sunlight_absorbed_by_an_opaque_piece_percent": 39, "daylight_through_a_10_nm_film_percent": 21, "width_of_hyperbolic_range_eV": 0.0, "absorption_of_a_small_sphere_in_water_um2_per_um3": {"400 to 700 nm": 12, "700 to 1350 nm": 3.7}, "mean_interband_ε2_from_800_to_2500_nm": 55}, "ground_state": {"method": "r²SCAN", "program": "dft", "energy_above_hull_meV_per_atom": 73, "magnetic_order": "none"}, "notes_on_the_results": {"notes": ["The free electrons' plasma energy is 2.71 eV (2.1 across c and 3.6 along c). The plasmon is given for light polarised along c, where the crystal conducts best. That polarisation's ε₁ first rises through zero at 0.90 eV, but with an ε₂ of 49 that is too damped to count as a plasmon. The lowest zero that is sharp, or has little loss, is the plasmon at 14.21 eV.", "For light polarised along c, the ε₂ of the transitions between bands is already over 1 at 0.3 eV, the lowest energy that is looked at, so no onset is given. A clear window, in which it stays under 1 just above the plasmon, is looked for only where the plasmon lies under 5 eV.", "The absorption of a small sphere of it in water has no strong, clear peak between 0.5 and 5 eV, but rises to 38 μm² per μm³ by 5 eV. The sphere's plasmon needs ε₁ near −3.5 and a small ε₂.", "From 0.3 eV, the lowest energy that is looked at, to 0.90 eV, ε₁ is negative for one polarisation and positive for another, and that is the widest of several such stretches. But to count as hyperbolic it has to be larger in size than ε₂ in both, and no such range is 0.05 eV wide. Within that stretch it comes nearest at 0.44 eV, where ε is 56 + 95i across c and −51 + 103i along c."]}, "run_times": {"this_property": ["r²SCAN single point with independent-particle optics (8 atoms, 735 k-points, 119 bands, k·p interpolation between the k-points): 1.7 min on 4 vCPUs (AMD EPYC)."]}}